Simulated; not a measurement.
{"formula": "Ca3Pd2Sb4", "space_group": "C2/m", "property": "Mössbauer parameters", "of": {"nucleus": "121Sb"}, "method": {"name": "r²SCAN+rVV10", "program": "dft", "known_error": "In our tests its isomer shifts missed 16 measured ones by 0.5 mm/s on average, and its quadrupole couplings missed 83 measured ones of various elements, three of them Sb's, by 10% in the median."}, "notes": ["The parameters are for atoms at rest. Velocities are for the γ ray of 37.13 keV. The coupling is eQVzz, for the ground level's tabulated quadrupole moment Q of −543 mb (Stone, IAEA, INDC(NDS)-0833, 2021). A site's number counts its element's sites in the structure's order.", "The isomer shift is against InSb, from the density at the nucleus by a straight line that is fitted to the measured shifts of 16 sites. In our tests that line put InSb itself at +0.47 mm/s, and not at zero. How well it ranks similar crystals hasn't been tested.", "Spin–orbit coupling is left out, which can move the gradients at and beside Sb. In our tests it moved some heavy elements' by next to nothing, and Bi's in Bi₂Se₃ by over half."], "structure": {"cell": {"a": 11.668, "b": 4.561, "c": 8.69, "beta": 104.56}, "sites": [["Ca", "2a", 0, 0, 0], ["Ca", "4i", 0.376, 0, 0.3055], ["Pd", "4i", 0.2952, 0, 0.6063], ["Sb", "4i", 0.0807, 0, 0.3868], ["Sb", "4i", 0.297, 0, 0.9164]], "relaxed_in": "r²SCAN+rVV10", "starting_structure": "a calculated one from the Alexandria database"}, "values": {"sites": {"Sb1": {"isomer_shift_mm_per_s": 0.73, "quadrupole_coupling_mm_per_s": -11.31, "Vzz_1e21_V_per_m2": 25.8, "asymmetry": 0.42, "Vzz_axis": "at 66° to its shortest bond (to Pd)"}, "Sb2": {"isomer_shift_mm_per_s": -0.64, "quadrupole_coupling_mm_per_s": 16.1, "Vzz_1e21_V_per_m2": -36.7, "asymmetry": 0.09, "Vzz_axis": "at 56° to its shortest bond (to Pd)"}}, "mean_isomer_shift_mm_per_s": 0.04}, "ground_state": {"method": "r²SCAN+rVV10", "program": "dft", "energy_above_hull_meV_per_atom": 55, "magnetic_order": "none"}, "notes_on_the_results": {"notes": ["By Löwdin's projections, Sb1's valence shell holds 1.59 s and 3.72 p electrons, of which the p orbital along the axis of Vzz holds 1.04 electrons, and the two across it 1.34 each on average; Sb2's valence shell holds 1.66 s and 3.64 p electrons, of which the p orbital along the axis of Vzz holds 1.49 electrons, and the two across it 1.08 each on average. These counts move charge from anions to cations, so they compare only between sites with like neighbours, and to about 0.03 electron. In our tests such counts followed large changes of a gradient, but not always those of about 10%. In a few test crystals an s electron was worth about −19 mm/s of shift, and a p electron +1."]}, "run_times": {"this_property": ["r²SCAN+rVV10 single point with electric field gradients, 2 runs (9 atoms): 19 s (800 k-points) and 26 s (1,728 k-points) on 16 vCPUs (AMD EPYC).", "r²SCAN+rVV10 single point (9 atoms, 450 k-points): 13 s on 16 vCPUs (AMD EPYC).", "Together these used 15 vCPU-minutes."]}}